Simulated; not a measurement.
{"formula": "C10H15ClN4O2S", "space_group": "P-1", "property": "refractive index and optical absorption", "method": {"name": "r²SCAN+rVV10 by independent particles, moved to HSE06's gap, without excitons, local fields, phonons or spin–orbit coupling", "program": "dft", "known_error": "In our tests on three crystals of molecules or rare-gas atoms the refractive index was 6 to 9% too high, partly because their relaxed cells are denser than the measured ones."}, "notes": ["Local fields, which are strong in a molecule or a molecular ion, would lower the index most along its bonds, and can halve the birefringence, though they hardly changed a carbonate's.", "The onsets rest on HSE06's gap, which is too narrow in such crystals, and leave out excitons, which lower a real edge and so take back much of that error, or reverse it. In our two tests, that gap lay 0.3 and 0.4 eV above the measured edge of absorption.", "Coordinates of k are in the reciprocal axes of the conventional cell."], "caution": "The crystal's structure or ground state is in some doubt; see the notes after the results.", "values": {"refractive_index_at_long_wavelengths": 1.87, "electronic_permittivity": 3.51, "refractive_index_at_589_nm": 2.0, "refractive_index_at_589_nm_by_polarisation": {"at 31° from a": 1.62, "at 24° from b": 2.0, "at 47° from c": 2.32}, "birefringence_at_long_wavelengths": 0.527, "birefringence_at_589_nm": 0.701, "abbe_number": 6.6, "onset_of_direct_absorption_at_1_per_μm_eV": 2.78, "onset_above_band_gap_eV": 0.05, "onset_of_direct_absorption_at_10_per_μm_eV": 3.13, "direct_absorption_at_589_nm_per_μm": 0, "efficiency_of_an_ideal_solar_cell_0.5_μm_thick_by_direct_absorption_percent": 7.1}, "structure": {"cell": {"a": 7.555, "b": 7.925, "c": 12.3, "alpha": 76.02, "beta": 77.1, "gamma": 63.02}, "sites": [["C", "2i", 0.0312, 0.2943, 0.196], ["C", "2i", 0.0315, 0.0194, 0.684], ["C", "2i", 0.0881, 0.9701, 0.2108], ["C", "2i", 0.0891, 0.6868, 0.7016], ["C", "2i", 0.1254, 0.8452, 0.6396], ["C", "2i", 0.1814, 0.7952, 0.1574], ["C", "2i", 0.1784, 0.4971, 0.6611], ["C", "2i", 0.258, 0.8293, 0.5342], ["C", "2i", 0.42, 0.1398, 0.3254], ["C", "2i", 0.4249, 0.7326, 0.8519], ["H", "2i", 0.0638, 0.4097, 0.1427], ["H", "2i", 0.0676, 0.7813, 0.1226], ["H", "2i", 0.0958, 0.4136, 0.7076], ["H", "2i", 0.1416, 0.1504, 0.5578], ["H", "2i", 0.1998, 0.1255, 0.0772], ["H", "2i", 0.168, 0.5152, 0.5717], ["H", "2i", 0.2412, 0.667, 0.2204], ["H", "2i", 0.3015, 0.8008, 0.0905], ["H", "2i", 0.2822, 0.7967, 0.9043], ["H", "2i", 0.3402, 0.6918, 0.5046], ["H", "2i", 0.3888, 0.3549, 0.7567], ["H", "2i", 0.4134, 0.0102, 0.8047], ["H", "2i", 0.419, 0.6349, 0.8054], ["H", "2i", 0.4577, 0.3481, 0.0929], ["H", "2i", 0.4912, 0.8414, 0.3583], ["O", "2i", 0.0511, 0.1788, 0.6311], ["O", "2i", 0.3869, 0.3931, 0.6746], ["N", "2i", 0.1138, 0.1275, 0.1562], ["N", "2i", 0.277, 0.9827, 0.479], ["N", "2i", 0.4025, 0.9744, 0.3837], ["N", "2i", 0.4615, 0.8854, 0.7736], ["S", "2i", 0.3034, 0.3472, 0.3756], ["Cl", "2i", 0.3068, 0.2287, 0.9189]], "relaxed_in": "r²SCAN+rVV10", "starting_structure": "a measured one from the Crystallography Open Database"}, "ground_state": {"method": "r²SCAN+rVV10", "program": "dft", "energy_above_hull_meV_per_atom": 216, "magnetic_order": "none"}, "notes_on_the_results": {"notes": ["Every transition is moved up by 0.79 eV, which makes the least direct gap 2.78 eV, as in HSE06. The band gap in HSE06 is 2.73 eV, and without phonons nothing is absorbed between the two.", "The transition across r²SCAN+rVV10's least direct gap, at the zone-boundary point k = (0, 0, 0.5), is weak: its Kane energy 2|p|²/m is 0.09 eV, as a mean over polarisations. That is summed over the 2 transitions within about 0.03 eV of the lowest. The first transition at that point whose mean Kane energy is 1 eV or more lies 0.63 eV higher.", "Some polarisation reaches 1 per μm at 2.78 eV, and at 3.02 eV all of them do, a spread of 0.24 eV. The first polarisation lies at 30° from b and the last at 21° from a, 87° apart.", "Up to 10 eV, the mean ε₂, smoothed by 0.1 eV, has 6 peaks, of which the lowest in energy and the most prominent are 4.7 at 3.4 eV, 2.8 at 3.8 eV, 2.5 at 5.3 eV and 2.0 at 5.9 eV.", "Sunlight (AM1.5G) offers 3.7 mA/cm² above the band gap of 2.73 eV, of which a film 500 nm thick on a mirror, with no reflection at its front, absorbs 3.2. With only the radiative loss of a perfect absorber with that gap, a film's efficiency would be 7.1%.", "The remaining notes are on the crystal's structure and ground state.", "In our tests on crystals of molecules, so narrow a gap in r²SCAN+rVV10 was typically 25 to 40% narrower than HSE06's, which may itself be too narrow."]}, "run_times": {"this_property": ["HSE06 single point with band energies (66 atoms, 18 k-points, bands at 6 k-points): 45 s on 32 vCPUs (Intel Xeon).", "r²SCAN+rVV10 single point with independent-particle optics (66 atoms, 32 k-points, 256 bands, k·p interpolation between the k-points): 32 s on 16 vCPUs (AMD EPYC).", "r²SCAN+rVV10 single point with independent-particle optics (66 atoms, 32 k-points, 1 k-point for the optics, 85 empty bands): 59 s on 16 vCPUs (Intel Xeon).", "Together these used 48 vCPU-minutes."]}}